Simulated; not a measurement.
{"formula": "C18H14CuN8", "space_group": "P-1", "property": "lattice thermal conductivity", "of": {"temperature_K": 600}, "method": {"name": "the phonons' Boltzmann equation with three-phonon, four-phonon and isotope scattering but none by spins, and wave-like tunnelling between branches, on forces from r²SCAN+rVV10", "program": "The DFT code, phono3py 4.13 and FourPhonon 1.3, with our own scripts for the force constants", "known_error": "In our tests near 300 K, some in PBEsol, crystals that were too anharmonic for this method or had imaginary modes came out at 0.3 to 4 times the measured value."}, "notes": ["The forces are those of the ferromagnetic state that was calculated, at 0 K. Heat that the spins carry is left out, and so is their scattering of phonons. That scattering would lower the lattice's part, above all where the spins are disordered. In our test at 300 K, MnF₂, MnO and MnTe, and NiO and Fe₂O₃ with a U, came out at 0.7 to 1.4 times their measured conductivities, but Cr₂O₃ at 3.4 times.", "An element's sites are numbered in the order in which the structure lists them.", "Wavevectors q are in the reciprocal axes of the conventional cell.", "The remaining notes are on the crystal's structure and ground state.", "Without a U, the gap in r²SCAN+rVV10 of a compound with moments on an open d shell can be several times too narrow.", "r²SCAN+rVV10 can choose the wrong magnetic order, or give one to a crystal that really has none."], "caution": "Some of these results are doubtful; see the notes after them.", "values": {"conductivity_W_per_m_K": null}, "structure": {"cell": {"a": 6.805, "b": 7.316, "c": 9.614, "alpha": 106.85, "beta": 105.08, "gamma": 95.49}, "sites": [["Cu", "1a", 0, 0, 0], ["C", "2i", 0.1962, 0.6362, 0.8927], ["C", "2i", 0.2005, 0.1882, 0.3321], ["C", "2i", 0.2349, 0.3255, 0.8718], ["C", "2i", 0.2729, 0.726, 0.3841], ["C", "2i", 0.2785, 0.6219, 0.2465], ["C", "2i", 0.3543, 0.2497, 0.4703], ["C", "2i", 0.4268, 0.074, 0.2021], ["C", "2i", 0.411, 0.8693, 0.6642], ["C", "2i", 0.4437, 0.7793, 0.5249], ["N", "2i", 0.1303, 0.7779, 0.9298], ["N", "2i", 0.206, 0.1734, 0.8873], ["N", "2i", 0.2343, 0.1007, 0.1992], ["N", "2i", 0.277, 0.4873, 0.8454], ["H", "2i", 0.0433, 0.2084, 0.3247], ["H", "2i", 0.1318, 0.7786, 0.3957], ["H", "2i", 0.1455, 0.5932, 0.1476], ["H", "2i", 0.3159, 0.3185, 0.5734], ["H", "2i", 0.2607, 0.9011, 0.6703], ["H", "2i", 0.45, 0.0019, 0.0941], ["H", "2i", 0.4128, 0.5624, 0.227]], "relaxed_in": "r²SCAN+rVV10", "starting_structure": "a measured one from the Crystallography Open Database"}, "ground_state": {"method": "r²SCAN+rVV10", "program": "dft", "energy_above_hull_meV_per_atom": 297, "magnetic_order": "ferromagnetic", "kind_of_order_is_decided_in_this_method": false}, "notes_on_the_results": {"notes": ["Those differ slightly, which adds to the error of any difference between the runs, and can by itself fail a check.", "The conductivity isn't settled, since at 600 K the calculated widths of its phonons are on average 67.2% of their frequencies, counting none as over 100%, and we trust this perturbation theory only up to 8%. Without four-phonon scattering, whose calculated rates are unsure once they are so high, the mean width would be 9.3%. The fitted force constants give no imaginary phonon.", "The mesh of phonons is too coarse for it. Much of the heat would pass by tunnelling between modes, which this method overestimates in a crystal of weakly bound layers, chains or molecules. The solution itself came to 4.60 W/(m K), as a mean over directions. That and the figures below may be far off, and count as no values. In our tests, crystals that were too anharmonic mostly came out at 0.4 to 0.9 times their measured conductivities, but CuI at 4 times. The force constants were fitted to the forces in 140 randomly displaced supercells, with Born charges found by perturbation theory with PBEsol+U, on the crystal as relaxed in that, with a U of 7 eV on Cu.", "By direction, the solution came to 6.41 W/(m K) along a, 3.42 along b and 4.14 along c, and its principal values are 2.24, 3.96 and 7.60. The lowest lies 28° from b. The lowest isn't settled, since much of it is tunnelling between modes, which this method overestimates across weakly bound layers or chains. The middle principal value, 3.96, may be too high, since 100% of it is tunnelling between modes, which this method overestimates across weakly bound chains or molecules.", "The heat capacity is 2.53 MJ/(m³ K). In displacements as large as classical thermal motion's, the cubic forces are 20% of the harmonic ones. The strongest bonds set that figure, which says little of a loosely held atom. Over all the modes, most of which carry little heat, the phonons' widths are on average 67.2% of their frequencies, and would be 9.3% without four-phonon scattering. Four-phonon collisions make 69% of the scattering of those that carry the heat.", "Half of the heat is carried by phonons below 38 cm⁻¹, and nine tenths below 1415, in a spectrum that reaches 3238 and whose widest gap runs from 2323 to 3117. Half is carried by free paths of over 0.21 nm, in modes that hold 0.31% of the heat capacity. Half is carried by phonons that are faster than 2.0 km/s, and half by those that live longer than 0.16 ps. These medians follow whichever modes still carry the heat, so more scattering can raise them.", "By frequency, in steps of 500 cm⁻¹ from zero, the shares of the heat are 78, 4, 8, 0 and 9%. By branch, counted from the lowest at each wavevector, the first 6 carry 15, 19, 31, 0, 1 and 0%, and the other 117 together 34%.", "These are the 8 modes with the largest shares of the heat on this mesh of 125 wavevectors, each with its number of equivalent wavevectors, its frequency, speed and lifetime, and their joint share: branch 3 at q = (0, 1/5, −1/5), ×2, 38 cm⁻¹, 3.2 km/s, 0.54 ps, 23.9%; branch 2 at q = (0, 1/5, −1/5), ×2, 18 cm⁻¹, 3.1 km/s, 0.11 ps, 4.7%; branch 1 at q = (0, 1/5, −1/5), ×2, 14 cm⁻¹, 1.5 km/s, 0.42 ps, 4.1%; branch 2 at q = (0, 1/5, 0), ×2, 18 cm⁻¹, 2.1 km/s, 0.16 ps, 3.0%; branch 107 at q = (0, 1/5, −2/5), ×2, 2255 cm⁻¹, 2.6 km/s, 1.2 ps, 2.8%; branch 3 at q = (0, 1/5, 0), ×2, 41 cm⁻¹, 3.1 km/s, 0.05 ps, 2.3%; branch 2 at q = (1/5, 0, −1/5), ×2, 13 cm⁻¹, 1.2 km/s, 0.27 ps, 1.9%; branch 1 at q = (0, 1/5, 0), ×2, 16 cm⁻¹, 2.4 km/s, 0.07 ps, 1.9%. The modes nearest Γ also stand for the longer waves that the mesh misses, so their shares, and those of the lowest frequencies, depend on the mesh. The four-phonon rates are sampled at random, so the lifetime and share of a mode that is scattered mostly that way can be far off.", "It would be 3% higher without four-phonon scattering, the same with one isotope of each element, and the same by relaxation times. Tunnelling between modes gives 100% of it, or 4.6 W/(m K), which is left out of the shares of the heat above. In grains of 100 nm, whose walls scatter every phonon, it is 4.60 W/(m K), or 100% as much. That includes 4.6 W/(m K) of tunnelling, which was calculated again with the walls' scattering added to the modes' widths. Of the heat in those grains, tunnelling aside, half is carried below 38 cm⁻¹ and nine tenths below 1415, and the lowest three branches carry 64%. Tunnelling isn't calculated again for the mean values without four-phonon scattering and with one isotope of each element, but is held at 4.6 W/(m K).", "By the fitted force constants, the lowest optical mode at Γ is 52 cm⁻¹, with 65% of its kinetic energy on C (18% on C5 and 12% on C4) and 27% on N (22% on N4); and the lowest mode of the waves that double the cell, at q = (0, 0, 1/2), is 14 cm⁻¹, moving the atoms mostly along b, with 36% of its kinetic energy on C, 35% on N and 25% on Cu. Under 40 cm⁻¹ the fit can be off by tens of cm⁻¹, and can hide a weak instability. A mode can be low because its atoms are heavy, so these shares needn't show which atom is held most loosely.", "At 600 K its phonons are strongly damped. Heat then also shifts their frequencies, which is left out, and can change the value by a third or more. The widths and the four-phonon share may be too high, and the conductivity too low, since the crystal has stiff bonds, with phonons up to 3238 cm⁻¹, and where such bonds swing, as in a molecular ion, this method can overstate four-phonon scattering. Hydrogen's zero-point motion is large, and its effect on the force constants is left out. In our test, r²SCAN gave LiH 1.5 times its measured conductivity, and NaH 3 times a pressed pellet's.", "In its harmonic spectrum, by frozen waves, a mode at Γ or on the zone's boundary is too soft, beside the calculation's noise, to be sure of its frequency or that it's real.", "The remaining notes are on the crystal's structure and ground state.", "Its volume ends 8% smaller and its cell's a ends 6% shorter than in the measured structure from which it began. The calculation leaves out thermal and zero-point expansion.", "The magnetic order is undecided, since the lowest states are too close to rank with confidence."]}, "run_times": {"this_property": ["Drawing of randomly displaced supercells: 12 s on 4 vCPUs (AMD EPYC).", "r²SCAN+rVV10 single point, 95 runs (spin-polarised): from 19 s (123 atoms, 4 k-points) to 5.0 min (205 atoms, 12 k-points) on 16 vCPUs (Intel Xeon), summing to 97 min.", "r²SCAN+rVV10 single point, 51 runs (spin-polarised): from 2.6 min (123 atoms, 2×2×2 k-mesh) to 17 min (205 atoms, 2×2×2 k-mesh) on 16 vCPUs (Intel Xeon), summing to 5.8 h.", "PBEsol+U single point, 2 runs (41 atoms, 30 k-points, spin-polarised): 15 to 30 s each on 16 vCPUs (Intel Xeon).", "PBEsol+U search for the lowest filling of the orbitals (41 atoms, 8 k-points, spin-polarised, light settings): 24 s on 4 vCPUs (Intel Xeon).", "PBEsol+U relaxation, 3 runs (41 atoms, spin-polarised): from 19 s (3×3×3 k-mesh, 2 steps) to 77 s (30 k-points, 20 steps) on 16 vCPUs (Intel Xeon), summing to 2.5 min.", "PBEsol+U single point with band energies, 2 runs (41 atoms, 96 k-points, spin-polarised): 57 s (bands at 109 k-points) and 57 s (bands at 83 k-points) on 16 vCPUs (Intel Xeon).", "PBEsol+U DFPT permittivity and Born charges with their ground state (41 atoms, 36 k-points, further k-points of its own for the field's response, spin-polarised): 2.0 min on 16 vCPUs (Intel Xeon).", "phono3py and FourPhonon, phonon Boltzmann transport with three-phonon scattering and randomly sampled four-phonon processes, after a fit of force constants to given forces (41 atoms, 125 three-phonon q-points): 66 min on 16 vCPUs (Intel Xeon).", "Together these used 137 vCPU-hours."]}}